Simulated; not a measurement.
{"formula": "ZrCo2RuB", "space_group": "P4/mmm", "property": "relaxed structure and formation energy", "method": {"name": "r²SCAN", "program": "dft", "known_error": "On magnetic metals in our tests, it missed measured formation enthalpies by 0.08 eV per atom and volumes by 2% on average. Its competing phases and elements may have used any of our builds. Put on one zero, their energies agreed within 0.13 meV per atom in nine of ten, but about one magnetic run in fifty ended in another state."}, "notes": ["A learned potential took the relaxation's first steps, and DFT finished it. No distortion of lower symmetry was looked for, except any that an order of spins or orbitals brings, so the crystal may be unstable against one.", "The hull is built from a list of measured and predicted phases of these elements, in the same method. Most of those were relaxed by a learned potential and then loosely by DFT, which in a few left the potential's cell as it was.", "In our tests the cohesive energies of 22 transition metals missed by 0.4 eV per atom on average, and a compound carries its elements' errors in proportion.", "The states at the Fermi level are averaged over about 0.1 eV.", "Our list of phases has no other structure of this formula, so none was compared.", "r²SCAN puts the magnetic metals Cr, Fe and Co too low in energy beside many of their compounds, so one that has been made can seem unstable, most of all where that element is among its competing phases. In our tests, the formation energies of CoSb, Co₂P, Zr₂Co, HfCo₂, FeGe, FeSi and Cr₃Si lay about 0.1 to 0.2 eV per atom above measured ones, but those of Pt's alloys with Cr or Fe (CrPt₃, FePt, FePt₃ and Fe₃Pt) lay about as far below.", "r²SCAN can give a metal moments that are too large, or that the real one lacks, and can choose the wrong order."], "structure": {"cell": {"a": 3.9, "c": 4.066}, "sites": [["Zr", "1a", 0, 0, 0], ["Co", "2e", 0, 0.5, 0.5], ["Ru", "1c", 0.5, 0.5, 0], ["B", "1d", 0.5, 0.5, 0.5]], "relaxed_in": "r²SCAN", "before_relaxation": {"source": "a calculated one from the Alexandria database", "space_group": "P4/mmm", "cell": {"a": 3.915, "c": 4.103}, "sites": [["Zr", "1a", 0, 0, 0], ["Co", "2e", 0, 0.5, 0.5], ["Ru", "1c", 0.5, 0.5, 0], ["B", "1d", 0.5, 0.5, 0.5]]}}, "values": {"formation_energy_eV_per_atom": -0.371, "energy_above_hull_meV_per_atom": 116, "cohesive_energy_eV_per_atom": 5.9, "band_gap_eV": 0.0, "states_at_fermi_level_per_eV_per_atom": 0.38, "unenhanced_sommerfeld_coefficient_mJ_per_K2_per_mol_of_atoms": 0.9, "density_g_per_cm3": 8.62, "volume_Å3_per_atom": 12.37, "magnetic_order": "antiferromagnetic", "kind_of_order_is_decided_in_this_method": true, "net_moment_μB_per_formula_unit": 0.0, "dimensions_of_bonding": 3, "is_polar": false, "nearest_neighbours_Å": {"Co–B": 1.95, "Ru–B": 2.03, "Zr–Ru": 2.76}, "neighbours": {"Zr": "4 Ru at 2.76 Å and 8 Co at 2.82 Å [cuboctahedron]", "Co": "2 B at 1.95 Å (180° apart), 4 Co at 2.76 Å, 4 Zr at 2.82 Å and 4 Ru at 2.82 Å", "Ru": "2 B at 2.03 Å (180° apart), 4 Zr at 2.76 Å and 8 Co at 2.82 Å", "B": "4 Co at 1.95 Å and 2 Ru at 2.03 Å [BCo₄Ru₂ octahedron]"}, "shortest_distances_of_other_pairs_Å": {"Zr–Zr": 3.9, "Ru–Ru": 3.9}, "lowest_mixture_of_other_formulas": [{"formula": "Co", "share_of_atoms": 0.4}, {"formula": "Zr3Ru5B2", "space_group": "P4/mbm", "share_of_atoms": 0.333, "formation_energy_eV_per_atom": -0.678, "structure_is_from": "Alexandria"}, {"formula": "ZrB2", "space_group": "P6/mmm", "share_of_atoms": 0.2, "formation_energy_eV_per_atom": -1.063, "structure_is_from": "the Materials Project"}, {"formula": "ZrRu", "space_group": "Pm-3m", "share_of_atoms": 0.067, "formation_energy_eV_per_atom": -0.72, "structure_is_from": "the Materials Project"}], "energy_above_that_mixture_meV_per_atom": 116}, "notes_on_the_results": {"notes": ["The formation energy is relative to ω-Zr (lower in r²SCAN than its usual form), ferromagnetic fcc Co (lower in r²SCAN than its usual form), hcp Ru and α-rhombohedral B."]}, "run_times": {"relaxation_and_ground_state": ["The learned potential PET-OMat, first guess at the structure, which DFT may not use (5 atoms): 11 s on 4 vCPUs (AMD EPYC).", "r²SCAN single point, 15 runs: from 6 s (5 atoms, 500 k-points, light settings) to 39 s (10 atoms, 726 k-points, spin-polarised) on 4 vCPUs (AMD EPYC), summing to 4.3 min.", "r²SCAN single point, 3 runs (20 atoms, spin-polarised, light settings): from 14 s to 24 s (both of those: 160 k-points) on 16 vCPUs (AMD EPYC), summing to 52 s.", "r²SCAN relaxation (5 atoms, 588 k-points, spin-polarised, 5 steps): 19 s on 4 vCPUs (AMD EPYC).", "r²SCAN relaxation, 2 runs (10 atoms, spin-polarised, 5 steps): 15 s (294 k-points) and 18 s (300 k-points) on 16 vCPUs (AMD EPYC).", "r²SCAN single point (5 atoms, 500 k-points, spin-polarised, light settings): 88 s on 4 vCPUs (AMD EPYC).", "r²SCAN single point with band energies (10 atoms, 726 k-points, bands at 178 k-points, spin-polarised): 24 s on 16 vCPUs (AMD EPYC).", "Together these used 54 vCPU-minutes."]}}